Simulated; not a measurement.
{"material": "KSbO₃/NaNbO₃ on NaNbO₃(001)", "family": "junctions of perovskite oxides", "design": {"substrate": "NaNbO3", "face": "001", "first": "KSbO3", "second": "NaNbO3"}, "junction": "KSbO₃/NaNbO₃ on NaNbO₃(001)", "structure": "perovskite", "substrate": "NaNbO₃", "face": "(001)", "method": {"program": "dft", "version": "0.2.0 for most permittivities and relaxations of superlattices", "settings": "PAW at 520 eV. Each layer is relaxed in r²SCAN as a strained bulk crystal. Its band edges are those of a dielectric-dependent hybrid, which is PBE0 with its share of exact exchange set once to the inverse of the layer's electronic permittivity in r²SCAN. r²SCAN adds the shifts from a finer k-mesh and from spin–orbit coupling. The potentials at the atoms of an r²SCAN superlattice line up the two layers, whose middles are held while the interfaces relax, and the barriers are the mean of its two interfaces'."}, "check_against_measurements": {"summary": "The barrier for holes was compared with five measured junctions (Schafranek et al., 2011; Treske et al., 2015; Baniecki et al., 2017; Kim et al., 2019; Hoffmann et al., 2026), which are too few for a verdict. Two of the five are photoemission values that their authors think 0.3 and 0.4 eV too small, and two more junctions were left out since laboratories disagree. Its mean error was 0.58 eV in a value, more than the measured values' mean size of 0.34 eV, and 0.43 eV in a change between two junctions, which beats predicting no change (0.73 eV) only through one of the five. Two barriers calculated as 1.1 eV were measured as 0.16 and 0.30 eV, and one calculated as −0.54 eV as 0.15 eV. HSE06, which hadn't been chosen beforehand, did better on the same five, with 0.37 eV in a value and 0.16 eV in a change. The barrier for electrons did worse than predicting no change, with a mean error of 1.2 eV on six junctions, whose values were derived from valence offsets and gaps, or from tunnelling fits that their authors call underestimates (Kim et al., 2017 and 2019; Cho et al., 2021). Alloys and the gaps are unchecked.", "properties": {"barrier for holes": {"bar": "missed, with too few cases, an error in a change of 0.43 eV, against a bar of 0.35 and 0.73 for predicting no change, and an error in a value of 0.58 eV, against a bar of 0.17", "least_change_taken_as_resolved": "0.75 eV"}}, "failed": {"barrier for electrons": "an error in a change of 0.83 eV, against a bar of 0.13 and 0.27 for predicting no change"}}, "warnings": "An alloy is one small ordered cell, the interfaces are undoped, and the atoms don't vibrate. Whether a layer could be grown, or would relax its strain, separate or take another structure, is untested. Each bulk layer keeps a centre of inversion, so a ferroelectric is calculated unpolarised. The superlattice's free planes can polarise. In five junctions with a titanate, barring their moves in the plane changed the r²SCAN line-up by up to 0.05 eV. Relaxed in the DFT code's r²SCAN, eleven alloys' lattice constants lay from 0.1% below to 0.8% above the interpolated ones, so an alloy's strains can be out by that much. Two B cations in equal amounts are in rock-salt order, whose gap may be far from a random alloy's. The layers share an AO plane at one interface and a BO₂ plane at the other, and the barriers are the mean of the two. Those planes leave no charge even where the cations' valences differ, so any electron gas is left out.", "definitions": "The barrier for electrons is the second layer's conduction edge less the first's, and that for holes is the first's valence edge less the second's. Of the four methods, the last is the result, and the only one that the check against measurements speaks of. The substrate only sets the lattice in the plane. Strain is positive under tension, against a lattice that in an alloy is interpolated linearly between calculated ones.", "barriers_from_the_first_layer_into_the_second_eV": {"r²SCAN": {"electrons": 1.986, "holes": 0.039}, "HSE06": {"electrons": 2.29, "holes": -0.142}, "dielectric-dependent hybrid": {"electrons": 2.209, "holes": -0.403}, "that hybrid with spin–orbit coupling": {"electrons": 2.184, "holes": -0.398}}, "calculated_alignment": "staggered (type II)", "layers": [{"material": "KSbO₃", "is_an_ordered_model_of_an_alloy": false, "strains_along_the_cell_vectors_in_the_plane_percent": [-2.03, -2.03], "principal_strains_in_the_plane_percent": [-2.03, -2.03], "strain_along_the_growth_percent": 0.88, "mean_bonds_A": {"Sb–O": 1.964}, "mean_B_O_B_angles_degrees": {"in the plane": 171.8, "across the plane": 180.0}, "electronic_permittivity_r2scan": 4.4, "share_of_exact_exchange": 0.227, "orbitals_of_the_edges_r2scan": {"valence": {"O 2p": 1.0}, "conduction": {"O 2s": 0.161, "O 2p": 0.428, "Sb 5s": 0.402, "K 4s": 0.008}}, "gap_eV": {"r²SCAN": 0.466, "HSE06": 1.253, "dielectric-dependent hybrid": 1.745, "that hybrid with spin–orbit coupling": 1.745}, "structure_before_relaxing_A": {"symbols": ["O", "O", "O", "O", "O", "O", "O", "O", "O", "O", "O", "O", "Sb", "Sb", "Sb", "Sb", "K", "K", "K", "K"], "cell": [[5.492, 0.0, 0.0], [0.0, 5.492, 0.0], [0.0, 0.0, 8.027346]], "positions": [[1.2357, 1.5103, -0.20066], [3.9817, 1.2357, 0.20066], [1.5103, 4.2563, -0.20066], [4.2563, 3.9817, 0.20066], [0.274632, 0.0, 2.006836], [2.471368, 2.746, 2.006836], [1.5103, 1.2357, 4.214333], [4.2563, 1.5103, 3.813012], [1.2357, 3.9817, 4.214333], [3.9817, 4.2563, 3.813012], [-0.274632, 0.0, 6.020509], [3.020632, 2.746, 6.020509], [0.0, 0.0, 0.0], [2.746, 2.746, 0.0], [0.0, 0.0, 4.013673], [2.746, 2.746, 4.013673], [2.746, 0.0, 2.006836], [0.0, 2.746, 2.006836], [2.746, 0.0, 6.020509], [0.0, 2.746, 6.020509]]}, "structure_after_relaxing_A": {"symbols": ["O", "O", "O", "O", "O", "O", "O", "O", "O", "O", "O", "O", "Sb", "Sb", "Sb", "Sb", "K", "K", "K", "K"], "cell": [[5.492, 0.0, 0.0], [0.0, 5.492, 0.0], [0.0, -0.00015, 7.999037]], "positions": [[1.274971, 1.470879, 7.998712], [4.020971, 1.274972, 0.000325], [1.471029, 4.216879, 7.998712], [4.217029, 4.020972, 0.000325], [0.000412, -3.7e-05, 1.999759], [2.745588, 2.745963, 1.999759], [1.471029, 1.274897, 3.999844], [4.217029, 1.470953, 3.999193], [1.274971, 4.020897, 3.999844], [4.020971, 4.216953, 3.999193], [5.491588, -0.000112, 5.999278], [2.746412, 2.745888, 5.999278], [-0.0, 0.0, -0.0], [2.746, 2.746, -0.0], [-0.0, -7.5e-05, 3.999519], [2.746, 2.745925, 3.999519], [2.74606, -3.7e-05, 1.999759], [-6e-05, 2.745963, 1.999759], [2.74594, -0.000112, 5.999278], [6e-05, 2.745888, 5.999278]]}}, {"material": "NaNbO₃", "is_an_ordered_model_of_an_alloy": false, "strains_along_the_cell_vectors_in_the_plane_percent": [0.0, 0.0], "principal_strains_in_the_plane_percent": [0.0, 0.0], "strain_along_the_growth_percent": 0.15, "mean_bonds_A": {"Nb–O": 1.984}, "mean_B_O_B_angles_degrees": {"in the plane": 156.2, "across the plane": 157.5}, "electronic_permittivity_r2scan": 5.57, "share_of_exact_exchange": 0.18, "orbitals_of_the_edges_r2scan": {"valence": {"O 2p": 0.995}, "conduction": {"O 2p": 0.02, "Nb 4d": 0.98}}, "gap_eV": {"r²SCAN": 2.491, "HSE06": 3.401, "dielectric-dependent hybrid": 3.551, "that hybrid with spin–orbit coupling": 3.531}, "structure_before_relaxing_A": {"symbols": ["O", "O", "O", "O", "O", "O", "O", "O", "O", "O", "O", "O", "Nb", "Nb", "Nb", "Nb", "Na", "Na", "Na", "Na"], "cell": [[5.492, 0.0, 0.0], [0.0, 5.492, 0.0], [0.0, 0.0, 7.767]], "positions": [[1.2357, 1.5103, -0.194172], [3.9817, 1.2357, 0.194172], [1.5103, 4.2563, -0.194172], [4.2563, 3.9817, 0.194172], [0.274605, 0.0, 1.94175], [2.471395, 2.746, 1.94175], [1.2357, 1.5103, 4.077672], [3.9817, 1.2357, 3.689328], [1.5103, 4.2563, 4.077672], [4.2563, 3.9817, 3.689328], [-0.274605, 0.0, 5.82525], [3.020605, 2.746, 5.82525], [0.0, 0.0, 0.0], [2.746, 2.746, 0.0], [0.0, 0.0, 3.8835], [2.746, 2.746, 3.8835], [2.746, 0.0, 1.94175], [0.0, 2.746, 1.94175], [2.746, 0.0, 5.82525], [0.0, 2.746, 5.82525]]}, "structure_after_relaxing_A": {"symbols": ["O", "O", "O", "O", "O", "O", "O", "O", "O", "O", "O", "O", "Nb", "Nb", "Nb", "Nb", "Na", "Na", "Na", "Na"], "cell": [[5.492, 0.0, 0.0], [0.0, 5.492, 0.0], [0.0, 0.0, 7.778423]], "positions": [[1.157296, 1.586219, 7.504039], [3.903296, 1.159781, 0.274384], [1.588704, 4.332219, 7.504039], [4.334704, 3.905781, 0.274384], [0.378825, 0.0788, 1.944606], [2.367175, 2.8248, 1.944606], [1.157296, 1.586219, 4.163596], [3.903296, 1.159781, 3.614827], [1.588704, 4.332219, 4.163596], [4.334704, 3.905781, 3.614827], [5.113175, -0.0788, 5.833817], [3.124825, 2.6672, 5.833817], [0.0, 0.0, 0.0], [2.746, 2.746, 0.0], [0.0, 0.0, 3.889212], [2.746, 2.746, 3.889212], [2.76363, -0.13795, 1.944606], [-0.01763, 2.60805, 1.944606], [2.72837, 0.13795, 5.833817], [0.01763, 2.88395, 5.833817]]}}], "superlattice": {"thicknesses_A": {"KSbO₃": 22.0, "NaNbO₃": 25.3}, "atoms_held": [1, 3, 6, 8, 11, 14, 17, 20, 23, 26, 29, 31, 34, 36, 39, 42, 45, 48, 51, 53, 56, 59, 63, 66, 70, 73, 76, 79, 82, 85, 89, 92, 95, 98, 102, 105, 108, 111, 115, 118], "structure_before_relaxing_A": {"symbols": ["O", "O", "O", "O", "O", "O", "O", "O", "O", "O", "O", "O", "O", "O", "O", "O", "O", "O", "O", "O", "O", "O", "O", "O", "O", "O", "O", "O", "O", "O", "O", "O", "O", "Sb", "Sb", "Sb", "Sb", "Sb", "Sb", "Sb", "Sb", "Sb", "Sb", "Sb", "K", "K", "K", "K", "K", "K", "K", "K", "K", "K", "K", "O", "O", "O", "O", "O", "O", "O", "O", "O", "O", "O", "O", "O", "O", "O", "O", "O", "O", "O", "O", "O", "O", "O", "O", "O", "O", "O", "O", "O", "O", "O", "O", "O", "O", "O", "O", "O", "O", "O", "Nb", "Nb", "Nb", "Nb", "Nb", "Nb", "Nb", "Nb", "Nb", "Nb", "Nb", "Nb", "Nb", "Na", "Na", "Na", "Na", "Na", "Na", "Na", "Na", "Na", "Na", "Na", "Na", "Na"], "cell": [[5.492, 0.0, 0.0], [0.0, 5.492, 0.0], [0.0, -0.000412, 47.277226]], "positions": [[1.274971, 1.470616, 47.276901], [1.274971, 1.470879, 7.998712], [1.274971, 1.470729, 15.997749], [4.020971, 1.274822, 7.999362], [4.020971, 1.274672, 15.998399], [1.471029, 4.216616, 47.276901], [1.471029, 4.216879, 7.998712], [1.471029, 4.216729, 15.997749], [4.217029, 4.020822, 7.999362], [4.217029, 4.020672, 15.998399], [0.000412, 5.491963, 1.999759], [0.000412, 5.491813, 9.998796], [0.000412, 5.491663, 17.997833], [2.745588, 2.745963, 1.999759], [2.745588, 2.745813, 9.998796], [2.745588, 2.745663, 17.997833], [1.471029, 1.274897, 3.999844], [1.471029, 1.274747, 11.998881], [1.471029, 1.274597, 19.997918], [4.217029, 1.470953, 3.999193], [4.217029, 1.470803, 11.99823], [4.217029, 1.470653, 19.997267], [1.274971, 4.020897, 3.999844], [1.274971, 4.020747, 11.998881], [1.274971, 4.020597, 19.997918], [4.020971, 4.216953, 3.999193], [4.020971, 4.216803, 11.99823], [4.020971, 4.216653, 19.997267], [5.491588, 5.491888, 5.999278], [5.491588, 5.491738, 13.998315], [2.746412, 2.745888, 5.999278], [2.746412, 2.745738, 13.998315], [2.746412, 2.745588, 21.997352], [-0.0, -0.0, -0.0], [-0.0, 5.49185, 7.999037], [-0.0, 5.4917, 15.998074], [2.746, 2.74585, 7.999037], [2.746, 2.7457, 15.998074], [-0.0, 5.491925, 3.999519], [-0.0, 5.491775, 11.998556], [-0.0, 5.491625, 19.997593], [2.746, 2.745925, 3.999519], [2.746, 2.745775, 11.998556], [2.746, 2.745625, 19.997593], [2.74606, 5.491963, 1.999759], [2.74606, 5.491813, 9.998796], [2.74606, 5.491663, 17.997833], [5.49194, 2.745963, 1.999759], [5.49194, 2.745813, 9.998796], [5.49194, 2.745663, 17.997833], [2.74594, 5.491888, 5.999278], [2.74594, 5.491738, 13.998315], [6e-05, 2.745888, 5.999278], [6e-05, 2.745738, 13.998315], [6e-05, 2.745588, 21.997352], [1.157296, 1.585806, 23.667573], [1.157296, 1.585806, 31.445996], [1.157296, 1.585806, 39.224419], [3.903296, 1.159368, 24.216341], [3.903296, 1.159368, 31.994764], [3.903296, 1.159368, 39.773187], [3.903296, 1.159781, 0.274384], [1.588704, 4.331806, 23.667573], [1.588704, 4.331806, 31.445996], [1.588704, 4.331806, 39.224419], [4.334704, 3.905369, 24.216341], [4.334704, 3.905369, 31.994764], [4.334704, 3.905368, 39.773187], [4.334704, 3.905781, 0.274384], [0.378825, 0.078387, 25.886563], [0.378825, 0.078387, 33.664986], [0.378825, 0.078387, 41.443409], [2.367175, 2.824388, 25.886563], [2.367175, 2.824388, 33.664986], [2.367175, 2.824388, 41.443409], [1.157296, 1.585806, 28.105553], [1.157296, 1.585806, 35.883976], [1.157296, 1.585806, 43.662399], [3.903296, 1.159368, 27.556784], [3.903296, 1.159368, 35.335207], [3.903296, 1.159368, 43.11363], [1.588704, 4.331806, 28.105553], [1.588704, 4.331806, 35.883976], [1.588704, 4.331806, 43.662399], [4.334704, 3.905369, 27.556784], [4.334704, 3.905368, 35.335207], [4.334704, 3.905369, 43.11363], [5.113175, 5.412788, 21.997351], [5.113175, 5.412788, 29.775774], [5.113175, 5.412788, 37.554197], [5.113175, 5.412788, 45.33262], [3.124825, 2.666788, 29.775774], [3.124825, 2.666788, 37.554197], [3.124825, 2.666788, 45.33262], [-0.0, 5.491588, 23.941957], [-0.0, 5.491588, 31.72038], [-0.0, 5.491588, 39.498803], [2.746, 2.745588, 23.941957], [2.746, 2.745588, 31.72038], [2.746, 2.745588, 39.498803], [2.746, 2.746, -0.0], [-0.0, 5.491588, 27.831169], [-0.0, 5.491588, 35.609592], [-0.0, 5.491588, 43.388015], [2.746, 2.745588, 27.831169], [2.746, 2.745588, 35.609592], [2.746, 2.745588, 43.388015], [2.76363, 5.353638, 25.886563], [2.76363, 5.353638, 33.664986], [2.76363, 5.353638, 41.443409], [5.47437, 2.607638, 25.886563], [5.47437, 2.607638, 33.664986], [5.47437, 2.607638, 41.443409], [2.72837, 0.137537, 21.997351], [2.72837, 0.137537, 29.775774], [2.72837, 0.137537, 37.554197], [2.72837, 0.137537, 45.33262], [0.01763, 2.883538, 29.775774], [0.01763, 2.883537, 37.554197], [0.01763, 2.883538, 45.33262]]}, "structure_after_relaxing_A": {"symbols": ["O", "O", "O", "O", "O", "O", "O", "O", "O", "O", "O", "O", "O", "O", "O", "O", "O", "O", "O", "O", "O", "O", "O", "O", "O", "O", "O", "O", "O", "O", "O", "O", "O", "Sb", "Sb", "Sb", "Sb", "Sb", "Sb", "Sb", "Sb", "Sb", "Sb", "Sb", "K", "K", "K", "K", "K", "K", "K", "K", "K", "K", "K", "O", "O", "O", "O", "O", "O", "O", "O", "O", "O", "O", "O", "O", "O", "O", "O", "O", "O", "O", "O", "O", "O", "O", "O", "O", "O", "O", "O", "O", "O", "O", "O", "O", "O", "O", "O", "O", "O", "O", "Nb", "Nb", "Nb", "Nb", "Nb", "Nb", "Nb", "Nb", "Nb", "Nb", "Nb", "Nb", "Nb", "Na", "Na", "Na", "Na", "Na", "Na", "Na", "Na", "Na", "Na", "Na", "Na", "Na"], "cell": [[5.492, 0.0, 0.0], [0.0, 5.492, 0.0], [0.0, -0.000412, 47.277226]], "positions": [[1.227033, 1.510178, 47.143901], [1.274971, 1.470879, 7.998712], [1.284734, 1.459479, 15.98409], [4.020971, 1.274822, 7.999362], [4.033056, 1.289937, 16.003869], [1.495841, 4.256655, 47.145183], [1.471029, 4.216879, 7.998712], [1.457382, 4.206118, 15.978786], [4.217029, 4.020822, 7.999362], [4.200289, 4.035869, 16.00033], [0.072087, 5.493225, 2.011812], [0.000412, 5.491813, 9.998796], [0.027133, 5.483973, 17.987713], [2.681382, 2.744965, 2.025045], [2.745588, 2.745813, 9.998796], [2.708493, 2.749719, 17.987307], [1.438993, 1.300606, 4.036304], [1.471029, 1.274747, 11.998881], [1.557249, 1.176841, 20.090705], [4.184137, 1.43106, 3.978495], [4.217029, 1.470803, 11.99823], [4.281913, 1.537765, 19.915571], [1.304501, 4.049716, 4.035305], [1.274971, 4.020747, 11.998881], [1.211109, 3.959133, 20.027896], [4.057837, 4.179828, 3.978112], [4.020971, 4.216803, 11.99823], [3.925513, 4.300393, 20.01412], [5.4756, 5.490142, 6.007546], [5.491588, 5.491738, 13.998315], [2.762422, 2.744495, 6.004613], [2.746412, 2.745738, 13.998315], [2.823443, 2.6989, 21.960319], [-0.005848, 0.002905, 0.012934], [0.0, 5.49185, 7.999037], [-0.000344, 5.492515, 15.99042], [2.746, 2.74585, 7.999037], [2.741907, 2.746837, 15.990027], [0.00432, 5.488234, 4.012282], [0.0, 5.491775, 11.998556], [-0.010481, 5.491439, 19.98309], [2.742215, 2.741863, 4.012553], [2.746, 2.745775, 11.998556], [2.744897, 2.739538, 19.981678], [2.748344, 5.478419, 2.025195], [2.74606, 5.491813, 9.998796], [2.743634, 5.495871, 17.980892], [5.492274, 2.734798, 2.023099], [5.49194, 2.745813, 9.998796], [5.489937, 2.754448, 17.962818], [2.747172, 5.487624, 5.997711], [2.74594, 5.491738, 13.998315], [-0.000922, 2.741784, 5.997631], [6e-05, 2.745738, 13.998315], [-0.009821, 2.742227, 21.965223], [1.15624, 1.629762, 23.93327], [1.157296, 1.585806, 31.445996], [1.142879, 1.580024, 39.227192], [3.933798, 1.206126, 24.108237], [3.903296, 1.159368, 31.994764], [3.86954, 1.114447, 39.763404], [3.983157, 1.242138, 0.090396], [1.66458, 4.416444, 23.746137], [1.588704, 4.331806, 31.445996], [1.603949, 4.32829, 39.223457], [4.35519, 3.941359, 24.132969], [4.334704, 3.905369, 31.994764], [4.369564, 3.859137, 39.761838], [4.242351, 3.997247, 0.091082], [0.316228, -0.006725, 25.90114], [0.378825, 0.078387, 33.664986], [0.346578, 0.086366, 41.442513], [2.476141, 2.880612, 25.897578], [2.367175, 2.824388, 33.664986], [2.393232, 2.840328, 41.43392], [1.146203, 1.590345, 28.067997], [1.157296, 1.585806, 35.883976], [1.091132, 1.679383, 43.589822], [3.872897, 1.104553, 27.562459], [3.903296, 1.159368, 35.335207], [3.868746, 1.167341, 43.163211], [1.635309, 4.341774, 28.124695], [1.588704, 4.331806, 35.883976], [1.654733, 4.4249, 43.593979], [4.40947, 3.836613, 27.633806], [4.334704, 3.905368, 35.335207], [4.366019, 3.911181, 43.16104], [5.352166, 5.514362, 21.961096], [5.120213, 5.412853, 29.781836], [5.113175, 5.412788, 37.554197], [5.234196, 5.46949, 45.334508], [3.126157, 2.631859, 29.785685], [3.124825, 2.666788, 37.554197], [2.978872, 2.730665, 45.334486], [0.056566, 5.413493, 23.947838], [0.0, 5.491588, 31.72038], [-0.027446, 5.599009, 39.49297], [2.731028, 2.679136, 23.952684], [2.746, 2.745588, 31.72038], [2.772405, 2.854592, 39.488488], [2.763049, 2.745697, 0.004896], [-0.034208, 5.607899, 27.842358], [0.0, 5.491588, 35.609592], [0.04142, 5.38777, 43.384712], [2.786305, 2.875681, 27.85193], [2.746, 2.745588, 35.609592], [2.705613, 2.642567, 43.369892], [2.739872, 5.409127, 25.829317], [2.76363, 5.353638, 33.664986], [2.750579, 5.356562, 41.471531], [5.521216, 2.673925, 25.881614], [5.47437, 2.607638, 33.664986], [5.485922, 2.612333, 41.471679], [2.800332, -0.005706, 21.917782], [2.717071, 0.194911, 29.783578], [2.72837, 0.137537, 37.554197], [2.797671, 0.000487, 45.37598], [0.034405, 2.931866, 29.770581], [0.01763, 2.883537, 37.554197], [-0.049166, 2.754687, 45.371426]]}}, "run_times": ["r²SCAN relaxation of a strained layer in the DFT code, 4 runs (20 atoms): 21 to 47 s each on 16 vCPUs (AMD EPYC, Intel Xeon).", "r²SCAN bands and permittivity of a strained layer in the DFT code, 2 runs (20 atoms): 62 to 100 s each on 16 vCPUs (AMD EPYC, Intel Xeon).", "r²SCAN, HSE06, dielectric-dependent hybrid and spin–orbit levels of a strained layer in the DFT code, 2 runs (20 atoms): 107 to 130 s each on 16 vCPUs (AMD EPYC, Intel Xeon).", "r²SCAN relaxation of the superlattice (120 atoms): 366 s on 16 vCPUs (Intel Xeon)."]}